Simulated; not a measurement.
{"formula": "La4CSb2", "space_group": "I4/mmm", "property": "electric field gradients and quadrupole couplings", "method": {"name": "r²SCAN+rVV10", "program": "dft", "known_error": "In our tests on 74 crystals, 83 quadrupole couplings of various elements lay typically 10% from the measured ones, and within 25% four times in five, though small ones can be far off."}, "notes": ["The gradients are for atoms at rest. Vzz is the tensor's principal value of largest size. A coupling is the size of eQVzz/h, for the isotope's tabulated quadrupole moment Q (Stone, IAEA, INDC(NDS)-0833, 2021). A site's number counts its element's sites in the structure's order.", "Spin–orbit coupling is left out, which can move the gradients at and beside Sb. In our tests it moved some heavy elements' by next to nothing, and Bi's in Bi₂Se₃ by over half."], "caution": "Some of these results are doubtful; see the notes after them.", "structure": {"cell": {"a": 5.092, "c": 16.538}, "sites": [["La", "4c", 0, 0.5, 0], ["La", "4e", 0, 0, 0.1601], ["C", "2a", 0, 0, 0], ["Sb", "4e", 0, 0, 0.3605]], "relaxed_in": "r²SCAN+rVV10", "starting_structure": "a calculated one from the Alexandria database"}, "values": {"sites": {"La1": {"Vzz_1e21_V_per_m2": -38.3, "asymmetry": 0.01, "isotope": "139La", "quadrupole_coupling_size_MHz": 191, "highest_NQR_line_MHz": 40.9}, "La2": {"Vzz_1e21_V_per_m2": -19.3, "asymmetry": 0.0, "isotope": "139La", "quadrupole_coupling_size_MHz": 96.1, "highest_NQR_line_MHz": 20.6}, "C": {"Vzz_1e21_V_per_m2": 0.72, "asymmetry": 0.0}, "Sb": {"Vzz_1e21_V_per_m2": -8.82, "asymmetry": 0.0, "Vzz_axis": "along c (towards a neighbouring La)", "isotope": "121Sb", "quadrupole_coupling_size_MHz": 116, "highest_NQR_line_MHz": 34.8}}}, "ground_state": {"method": "r²SCAN+rVV10", "program": "dft", "energy_above_hull_meV_per_atom": 76, "magnetic_order": "none"}, "notes_on_the_results": {"notes": ["By Löwdin's projections, Sb's p orbital along the axis of Vzz holds 1.33 electrons, and the two across it 1.29 each on average. These counts move charge from anions to cations, so they compare only between sites with like neighbours, and to about 0.03 electron. In our tests an imbalance of under 0.2 electron followed the gradient poorly.", "At La1, La2 and C, a coarser mesh of k-points may change the gradient by up to a quarter, or by 0.04 × 10²¹ V/m² where it is small."]}, "run_times": {"this_property": ["r²SCAN+rVV10 single point with electric field gradients, 2 runs (7 atoms): 9 s (972 k-points) and 14 s (1,944 k-points) on 16 vCPUs (AMD EPYC).", "r²SCAN+rVV10 single point (7 atoms, 392 k-points): 27 s on 4 vCPUs (AMD EPYC).", "Together these used 7.9 vCPU-minutes."]}}